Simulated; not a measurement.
{"formula": "Zr6CO2N3", "space_group": "C2/m", "property": "plasma frequency and Fermi velocity", "method": {"name": "r²SCAN", "program": "The DFT code and BoltzTraP2 26.3.1", "known_error": "In our tests on 28 metals, its plasma frequencies missed the measured ones by 13% in the median and were mostly too high, most of all in the magnets Fe and FeSn, at 1.7 and 2.6 times the measured."}, "notes": ["BoltzTraP2 interpolated the bands from 2846 irreducible k-points. The sums over the Fermi surface are at 300 K, without spin–orbit coupling. The plasma frequency is Drude's, unscreened. All electrons are taken to have one mean free path λ, which isn't calculated. Correlations that make electrons heavier are left out."], "values": {"plasma_frequency_eV": 4.88, "rms_fermi_velocity_1e5_m_per_s": 5.63, "resistivity_times_mean_free_path_1e-16_ohm_m2": 12.6, "lowest_plasma_frequency_eV": 4.39, "highest_plasma_frequency_eV": 5.53, "resistivity_times_mean_free_path_along_best_axis_1e-16_ohm_m2": 10.3, "resistivity_times_mean_free_path_along_worst_axis_1e-16_ohm_m2": 14.8}, "structure": {"cell": {"a": 5.653, "b": 9.823, "c": 5.63, "beta": 109.5}, "sites": [["Zr", "4i", 0.2348, 0, 0.7408], ["Zr", "8j", 0.2464, 0.1591, 0.2626], ["C", "2a", 0, 0, 0], ["O", "4g", 0, 0.3307, 0], ["N", "2d", 0, 0.5, 0.5], ["N", "4h", 0, 0.1697, 0.5]], "relaxed_in": "r²SCAN", "starting_structure": "a calculated one from the Alexandria database"}, "ground_state": {"method": "r²SCAN", "program": "dft", "energy_above_hull_meV_per_atom": 72, "magnetic_order": "none"}, "notes_on_the_results": {"notes": ["The plasma frequency is 5.53 eV at 13° from a, 4.64 along b and 4.39 at 13° from the normal to the ab plane, with a root mean square of 4.88. On their own k-mesh, these sums have 0.35 states per eV and atom at the Fermi level.", "The resistivity times λ is 10.3 × 10⁻¹⁶ Ω m² at 11° from a, 13.6 along b and 14.8 at 11° from the normal to the ab plane, with a harmonic mean of 12.6."]}, "run_times": {"this_property": ["r²SCAN single point with band energies, 8 runs (12 atoms, 288 k-points): from 9 s (bands at 150 k-points) to 30 s (bands at 1,423 k-points) on 16 vCPUs (AMD EPYC), summing to 2.8 min.", "BoltzTraP2, band interpolation and Boltzmann transport, 4 runs (12 atoms, 6 bands): from 7 s (424 irreducible k-points) to 46 s (2,846 irreducible k-points) on 4 vCPUs (AMD EPYC), summing to 72 s.", "Together these used 49 vCPU-minutes."]}}